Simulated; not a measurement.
{"formula": "CdNbO3F", "space_group": "P2_1/m", "property": "Bader charges", "method": {"name": "r²SCAN, with Bader's analysis of the density", "program": "our DFT code", "known_error": "In our tests on over 100 crystals, our DFT code's and VASP's mean charges of an element differed by 0.01 e in the median, and by about 0.3 e at most, in perchlorates, where our DFT code's match a calculation with all the electrons."}, "notes": ["Sites are numbered by element in the order of the structure's list, and are given only where an element's atoms differ by 0.05 e or more.", "A Bader charge is not an oxidation state: in a salt it's usually smaller, and in an alloy it also counts how the atoms share the space.", "Our own script averages the atoms' charges, and gives any maximum of the density on a bond between two like atoms of a non-metal or metalloid to those atoms.", "The remaining notes are on the crystal's structure and ground state.", "In a wide-gap oxide of Ti, V, Nb, Ta, Mo or W, the gap in r²SCAN is typically 0 to 15% below the measured edge of absorption, by our tests."], "values": {"mean_charges_e": {"Cd": 1.44, "Nb": 2.85, "O": -1.17, "F": -0.78}, "charges_of_unlike_sites_e": {"O1": -1.2, "O2": -1.05, "O3": -1.25}, "mean_basin_volumes_Å3": {"Cd": 14.8, "Nb": 9.5, "O": 14.9, "F": 13.9}}, "structure": {"cell": {"a": 6.658, "b": 3.746, "c": 7.091, "beta": 110.73}, "sites": [["Cd", "2e", 0.1358, 0.25, 0.2089], ["Nb", "2e", 0.3402, 0.25, 0.7925], ["O", "2e", 0.1023, 0.25, 0.8814], ["O", "2e", 0.2078, 0.25, 0.5287], ["O", "2e", 0.5768, 0.25, 0.134], ["F", "2e", 0.6456, 0.25, 0.7581]], "relaxed_in": "r²SCAN", "starting_structure": "a calculated one from the Open Quantum Materials Database"}, "ground_state": {"method": "r²SCAN", "program": "our DFT code", "energy_above_hull_meV_per_atom": 17, "magnetic_order": "none"}, "notes_on_the_results": {"notes": ["The remaining notes are on the crystal's structure and ground state.", "The crystal's relaxation began in space group P-1 with 12 atoms in the primitive cell, and ended within 0.03 Å of the higher symmetry of space group P2_1/m."]}, "run_times": {"this_property": ["Our DFT code, r²SCAN single point with Bader charges (12 atoms, 240 k-points): 33 s on 4 vCPUs (Intel Xeon)."]}}